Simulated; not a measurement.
{"material": "AlN with Mg on 25% of the cation sites and W on 8.33% of the cation sites, stress-free", "series": ["AlN with 3n Mg on cation sites and n W on cation sites, in a cell of 48 formula units, stress-free: the number n changes"], "method": "Plane-wave PAW DFT in our DFT code, with static nuclei, in a neutral periodic cell of 48 formula units, Al32Mg12W4N48. Structures were searched with the learned potential PET-MAD, which also proposed the steps, and relaxed on r²SCAN+rVV10's forces at the k-point (¼, ¼, ¼). Values in r²SCAN, PBEsol and LDA are each relaxed again in that functional, on its own lattice, and HSE06's are single points on the r²SCAN+rVV10 structures. Energies, gaps and charges are taken on four k-points that include Γ, after a search for lower electronic states, which also tries spin in the main method, and in the others if the gap is narrow. A gap is between the last filled and the first empty level there, a defect's included. The smooth cutoff is centred at 570 eV, or 510 eV in HSE06. The cell's size and c/a are free, and it keeps its hexagonal or cubic shape. The cations are in one fixed quasi-random arrangement. Coordinations are Hoppe's effective ones, with their weighted bond lengths. The layered structure is the wurtzite's own cell, relaxed with each column's mean buckling held at zero, so it needn't be a minimum. Rock salt and zinc blende have a quasi-random arrangement of their own. Two cells' levels are lined up by the mean electrostatic potential at their N atoms. There is no vibrational, surface or interface energy.", "known_errors": ["The checks against measurements give mean differences, for r²SCAN+rVV10 unless another method is named. Our marks were set beforehand. A value's is in brackets, and changes between compositions or stresses have to be within 50% of their size, with 80% going the right way.", "The lattice constant a, against AlScN and GaScN films: 0.8% off on 13 values (mark 1%); the changes are 31% off; 9 of 9 go the right way. This met our marks.", "The ratio c/a, against AlScN, AlBN, GaScN and ZnMgO films: 0.9% off on 20 values (mark 1.5%); the changes are 33% off; 12 of 12 go the right way. This met our marks.", "The HSE06 gap, against AlScN, AlBN, AlYN and ZnMgO films: 12% off on 13 values (mark 10%); the changes are 39% off; 7 of 8 go the right way. This missed our marks.", "The dopant's share past which rock salt is lower than wurtzite, against where it first appears in films: 33% off on 4 values (mark 25%). This missed our marks. It's 49% against 35 to 40% in AlScN, 37% against 58% in ZnMgO, and 19% against 30% in AlCrN.", "Other dopants weren't checked, nor the effects of vacancies or strain.", "VASP's r²SCAN+rVV10 differs by 1% on 7 energies (of 339 meV per formula unit on average).", "In undoped crystals, on 33 energies (of 350 meV per formula unit on average), the differences from the RPA are 3% for r²SCAN+rVV10, 5% for r²SCAN, 9% for PBEsol, 6% for LDA and 4% for HSE06.", "A doped cell's stress-free phases are searched twice, the second time harder. So a lower form may remain.", "Another quasi-random arrangement of the dopants changed 36 energies between phases by 5% on average, and 27 meV per formula unit at most."], "doubts": ["Some of these results are doubtful; see the notes after them."], "energy_over_the_wurtzite_phase_meV_per_formula_unit": {"layered hexagonal (held flat)": {"r²SCAN+rVV10": 100.8, "r²SCAN": 111.9, "PBEsol": 72.8, "LDA": 61.5, "HSE06": 106.0, "methods_agree_on_the_sign": "yes"}, "rock salt": {"r²SCAN+rVV10": 62.6, "r²SCAN": 107.1, "PBEsol": -3.1, "LDA": -29.5, "HSE06": 71.5, "methods_agree_on_the_sign": "no"}, "zinc blende": {"r²SCAN+rVV10": 1.9, "r²SCAN": 2.0, "PBEsol": 0.1, "LDA": 0.1, "HSE06": 4.1, "methods_agree_on_the_sign": "too close to tell"}}, "lowest_of_these": {"r²SCAN+rVV10": "wurtzite or zinc blende (within 2 meV)", "r²SCAN": "wurtzite or zinc blende (within 2 meV)", "PBEsol": "rock salt", "LDA": "rock salt", "HSE06": "wurtzite"}, "changes": {"from": "AlN, stress-free", "the layered hexagonal (held flat) phase's energy over the wurtzite phase's, in meV per formula unit": {"r²SCAN+rVV10": -116.6, "r²SCAN": -115.5, "PBEsol": -111.9, "LDA": -119.7, "HSE06": -109.9, "methods_agree_on_the_sign": "yes"}, "the rock salt phase's energy over the wurtzite phase's, in meV per formula unit": {"r²SCAN+rVV10": -238.3, "r²SCAN": -235.1, "PBEsol": -211.8, "LDA": -223.5, "HSE06": -218.9, "methods_agree_on_the_sign": "yes"}, "the zinc blende phase's energy over the wurtzite phase's, in meV per formula unit": {"r²SCAN+rVV10": -46.0, "r²SCAN": -46.3, "PBEsol": -44.4, "LDA": -45.0, "HSE06": -48.2, "methods_agree_on_the_sign": "yes"}, "the wurtzite phase's gap, in eV": {"r²SCAN+rVV10": -4.24, "r²SCAN": -4.22, "PBEsol": -3.62, "LDA": -3.99, "HSE06": -4.23, "methods_agree_on_the_sign": "yes"}, "the wurtzite phase's last filled and first empty levels, in eV": {"HSE06": [1.7, -2.53]}}, "phases": {"wurtzite": {"search": "PET-MAD relaxed 51 starts, of which 51 kept this phase, and r²SCAN+rVV10 refined 2.", "r²SCAN+rVV10": {"a_A": 3.205, "c_A": 5.04, "c_over_a": 1.572, "mean_u": 0.3849, "least_and_most_buckling_of_a_column_A": [0.39, 0.7], "volume_per_cation_site_A3": 22.42, "by_element": {"Al": {"coordination": 3.8, "bond_A": 1.888, "bader_charge_e": 2.49}, "W": {"coordination": 3.9, "bond_A": 1.87, "bader_charge_e": 2.48}, "Mg": {"coordination": 3.8, "bond_A": 2.049, "bader_charge_e": 1.7}, "N": {"coordination": 3.7, "bond_A": 1.915, "bader_charge_e": -2.29}}}, "r²SCAN": {"a_A": 3.21, "c_A": 5.051}, "PBEsol": {"a_A": 3.215, "c_A": 5.046}, "LDA": {"a_A": 3.188, "c_A": 4.999}, "gap_eV": {"r²SCAN+rVV10": 0.65, "r²SCAN": 0.68, "PBEsol": 0.49, "LDA": 0.43, "HSE06": 1.4}}, "layered hexagonal (held flat)": {"r²SCAN+rVV10": {"a_A": 3.394, "c_A": 4.204, "c_over_a": 1.239, "mean_u": 0.5, "least_and_most_buckling_of_a_column_A": [0.0, 0.0], "volume_per_cation_site_A3": 20.97, "by_element": {"Al": {"coordination": 4.4, "bond_A": 1.947, "bader_charge_e": 2.52}, "W": {"coordination": 4.5, "bond_A": 1.935, "bader_charge_e": 2.51}, "Mg": {"coordination": 4.7, "bond_A": 2.087, "bader_charge_e": 1.71}, "N": {"coordination": 4.4, "bond_A": 1.974, "bader_charge_e": -2.31}}}, "r²SCAN": {"a_A": 3.399, "c_A": 4.211}, "PBEsol": {"a_A": 3.405, "c_A": 4.207}, "LDA": {"a_A": 3.376, "c_A": 4.166}, "gap_eV": {"r²SCAN+rVV10": 0.01, "r²SCAN": 0.06, "PBEsol": 0.0, "LDA": 0.0, "HSE06": 0.51}, "last_filled_and_first_empty_levels'_shifts_from_the_wurtzite_phase_eV": {"HSE06": [0.25, -0.64]}}, "rock salt": {"search": "PET-MAD relaxed 51 starts, of which 51 kept this phase, and r²SCAN+rVV10 refined 2.", "r²SCAN+rVV10": {"a_A": 4.138, "volume_per_cation_site_A3": 17.71, "by_element": {"Al": {"coordination": 5.8, "bond_A": 2.036, "bader_charge_e": 2.53}, "Mg": {"coordination": 5.9, "bond_A": 2.133, "bader_charge_e": 1.72}, "W": {"coordination": 5.5, "bond_A": 1.997, "bader_charge_e": 2.64}, "N": {"coordination": 5.7, "bond_A": 2.055, "bader_charge_e": -2.34}}}, "r²SCAN": {"a_A": 4.144}, "PBEsol": {"a_A": 4.146}, "LDA": {"a_A": 4.109}, "gap_eV": {"r²SCAN+rVV10": 1.17, "r²SCAN": 1.22, "PBEsol": 0.9, "LDA": 0.78, "HSE06": 1.84}, "last_filled_and_first_empty_levels'_shifts_from_the_wurtzite_phase_eV": {"HSE06": [-0.61, -0.17]}}, "zinc blende": {"search": "PET-MAD relaxed 51 starts, of which 51 kept this phase, and r²SCAN+rVV10 refined 2.", "r²SCAN+rVV10": {"a_A": 4.48, "volume_per_cation_site_A3": 22.48, "by_element": {"Al": {"coordination": 3.8, "bond_A": 1.893, "bader_charge_e": 2.49}, "Mg": {"coordination": 3.8, "bond_A": 2.045, "bader_charge_e": 1.69}, "W": {"coordination": 4.0, "bond_A": 1.869, "bader_charge_e": 2.48}, "N": {"coordination": 3.7, "bond_A": 1.919, "bader_charge_e": -2.29}}}, "r²SCAN": {"a_A": 4.487}, "PBEsol": {"a_A": 4.491}, "LDA": {"a_A": 4.453}, "gap_eV": {"r²SCAN+rVV10": 1.48, "r²SCAN": 1.49, "PBEsol": 1.23, "LDA": 1.19, "HSE06": 2.3}, "last_filled_and_first_empty_levels'_shifts_from_the_wurtzite_phase_eV": {"HSE06": [-0.43, 0.48]}}}, "r²SCAN+rVV10_structure_of_the_wurtzite_phase": {"cell_A": [[9.616, 0.0, 0.0], [0.0, 11.104, 0.0], [0.0, 0.0, 10.079]], "fractional_positions": {"Al": "0.0055 0.0048 0.0040; 0.1592 0.2493 0.9965; 0.9896 0.1604 0.2534; 0.9976 0.0015 0.5004; 0.1598 0.2442 0.4961; 0.9902 0.1625 0.7538; 0.1587 0.4184 0.7587; 0.0009 0.6816 0.2578; 0.1620 0.9181 0.2575; 0.9885 0.5031 0.5040; 0.0011 0.6728 0.7536; 0.1482 0.9110 0.7553; 0.3373 0.1622 0.2627; 0.5086 0.4127 0.2565; 0.5065 0.2495 0.4790; 0.3265 0.5051 0.9977; 0.5017 0.7354 0.0020; 0.4956 0.9130 0.2566; 0.5077 0.7494 0.5017; 0.5117 0.9136 0.7416; 0.8354 0.2525 0.0043; 0.6701 0.1693 0.2551; 0.6714 0.9967 0.4976; 0.8328 0.2522 0.5012; 0.6803 0.1600 0.7456; 0.8377 0.4142 0.7522; 0.6718 0.5052 0.0007; 0.8451 0.9110 0.2570; 0.6713 0.5038 0.4932; 0.8333 0.7470 0.4975; 0.6700 0.6779 0.7506; 0.8360 0.9145 0.7390", "W": "0.1648 0.4121 0.2498; 0.3303 0.1649 0.7419; 0.5030 0.4158 0.7456; 0.6699 0.9989 0.9996", "Mg": "0.9960 0.5006 0.9908; 0.1612 0.7504 0.0002; 0.1654 0.7539 0.4938; 0.3293 0.9882 0.0093; 0.5004 0.2522 0.0106; 0.3341 0.9941 0.4833; 0.3362 0.6811 0.2521; 0.3402 0.5051 0.4904; 0.3312 0.6789 0.7434; 0.8259 0.4175 0.2519; 0.8357 0.7432 0.0038; 0.6642 0.6706 0.2506", "N": "0.9971 0.0042 0.1903; 0.1634 0.2444 0.1909; 0.9948 0.1699 0.4424; 0.1532 0.4092 0.4361; 0.9939 0.0056 0.6912; 0.1600 0.2457 0.6911; 0.9970 0.1710 0.9414; 0.1775 0.4065 0.9420; 0.0173 0.5017 0.1994; 0.1566 0.7605 0.2048; 0.9872 0.6569 0.4419; 0.1508 0.9310 0.4389; 0.0013 0.4949 0.6934; 0.1528 0.7589 0.6963; 0.9968 0.6632 0.9304; 0.1541 0.9296 0.9348; 0.3344 0.0043 0.2115; 0.4995 0.2451 0.2113; 0.3323 0.1819 0.4521; 0.5165 0.4110 0.4451; 0.3379 0.0044 0.7041; 0.5081 0.2431 0.6937; 0.3238 0.1714 0.9228; 0.4970 0.4225 0.9271; 0.3321 0.4803 0.1924; 0.5039 0.7684 0.1778; 0.3488 0.6745 0.4527; 0.5183 0.9139 0.4405; 0.3351 0.4773 0.6977; 0.5146 0.7591 0.6906; 0.3425 0.6590 0.9488; 0.5172 0.9171 0.9327; 0.6696 0.0036 0.1868; 0.8321 0.2392 0.1889; 0.6713 0.1635 0.4442; 0.8314 0.4141 0.4579; 0.6708 0.0021 0.6898; 0.8332 0.2494 0.6927; 0.6731 0.1601 0.9366; 0.8169 0.4063 0.9367; 0.6510 0.4935 0.1805; 0.8416 0.7571 0.2026; 0.6703 0.6644 0.4569; 0.8347 0.9193 0.4448; 0.6643 0.5002 0.6937; 0.8340 0.7529 0.6904; 0.6593 0.6599 0.9337; 0.8320 0.9322 0.9353"}}, "notes_on_the_results": {"doubts": ["In r²SCAN+rVV10 the layered phase has almost no gap, for which these k-points are few."]}, "run_times": ["one phase's search with PET-MAD, and its r²SCAN+rVV10 relaxations in our DFT code, 6 runs (96 atoms): 125 to 250 s each on 8 vCPUs (AMD EPYC 9755, Intel Xeon).", "one route's r²SCAN+rVV10 relaxations and elastic bands in our DFT code, with starts and steps from PET-MAD (96 atoms): 784 s on 8 vCPUs (AMD EPYC 9755).", "r²SCAN+rVV10 single points in our DFT code, with a search for lower electronic states and Bader charges (96 atoms): 1,686 s on 8 vCPUs (AMD EPYC 9755).", "the phases, bands and saddle relaxed again in r²SCAN, in our DFT code, with steps from PET-MAD (96 atoms): 543 s on 8 vCPUs (AMD EPYC 9755).", "r²SCAN single points in our DFT code, with a search for lower electronic states (96 atoms): 1,458 s on 8 vCPUs (AMD EPYC 9755).", "the phases, bands and saddle relaxed again in PBEsol, in our DFT code, with steps from PET-MAD (96 atoms): 487 s on 8 vCPUs (AMD EPYC 9755).", "PBEsol single points in our DFT code, with a search for lower electronic states (96 atoms): 660 s on 8 vCPUs (AMD EPYC 9755).", "the phases, bands and saddle relaxed again in LDA, in our DFT code, with steps from PET-MAD (96 atoms): 458 s on 8 vCPUs (AMD EPYC 9755).", "LDA single points in our DFT code, with a search for lower electronic states (96 atoms): 540 s on 8 vCPUs (AMD EPYC 9755).", "HSE06 single points in our DFT code, with a search for lower electronic states (96 atoms): 121 s on one H100."]}